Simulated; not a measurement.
{"formula": "MgBe2As2", "space_group": "P-3m1", "property": "lattice thermal conductivity", "of": {"temperature_K": 300}, "method": {"name": "the phonons' Boltzmann equation with three-phonon, four-phonon and isotope scattering, and wave-like tunnelling between branches, on forces from r²SCAN", "program": "The DFT code, phono3py 4.13 and FourPhonon 1.3, with our own scripts for the force constants", "known_error": "In our test of r²SCAN near 300 K on 44 crystals that are bonded in three dimensions, it lay typically 13% above single crystals' measured values and 50% above polycrystals', and one in ten was off by a factor of 2."}, "notes": ["The conductivity is a mean over directions, for the perfect lattice as it is at 0 K, whether or not that survives to this temperature.", "The force constants were fitted to the forces in 114 randomly displaced supercells, with Born charges found by perturbation theory with r²SCAN.", "The strongest bonds set the cubic forces' share, which says little of a loosely held atom.", "The carriers' medians are weighted by the heat that each mode carries, and that of the free path needn't be the product of the other two. These medians follow whichever modes still carry the heat, so more scattering can raise them.", "Branches are counted from the lowest at each wavevector.", "The phonons' mesh has 2,601 wavevectors, and a listed mode's share of the heat is that of all its equivalent wavevectors together. The modes nearest Γ also stand for the longer waves that the mesh misses, so their shares, and those of the lowest frequencies, depend on the mesh.", "Tunnelling between branches is in the conductivity, and is left out of the shares of the heat and of the medians.", "The grains' walls are taken to scatter every phonon. The values by axis within one grain include tunnelling.", "The crystal is taken as perfectly ordered, and any mixing of its elements on one kind of site, as in a solid solution, would usually lower the conductivity, and greatly if their masses differ widely.", "Wavevectors q are in the reciprocal axes of the conventional cell."], "structure": {"cell": {"a": 3.779, "c": 6.416}, "sites": [["Mg", "1a", 0, 0, 0], ["Be", "2d", "1/3", "2/3", 0.375], ["As", "2d", "1/3", "2/3", 0.7362]], "relaxed_in": "r²SCAN", "starting_structure": "a calculated one from the Materials Project"}, "values": {"conductivity_W_per_m_K": 12, "conductivity_by_axis_W_per_m_K": {"a": 13, "b": 13, "c": 8.3}, "isotopically_pure_conductivity_W_per_m_K": 12, "conductivity_in_100_nm_grains_W_per_m_K": 8.5, "conductivity_by_axis_within_one_100_nm_grain_W_per_m_K": {"a": 9.8, "b": 9.8, "c": 5.9}, "frequency_below_which_heat_is_carried_in_100_nm_grains_cm-1": {"50%": 114, "90%": 192}, "percent_of_heat_by_the_lowest_three_branches_in_100_nm_grains": 59, "lattice_thermal_diffusivity_mm2_per_s": 5.2, "isochoric_heat_capacity_MJ_per_m3_K": 2.23, "heat_carriers": {"median_free_path_nm": 23, "median_speed_km_per_s": 3.0, "median_lifetime_ps": 7.8, "percent_of_heat_capacity_that_carries_half_the_heat": 4.3}, "frequency_below_which_heat_is_carried_cm-1": {"50%": 106, "90%": 177}, "percent_of_heat_by_frequency_cm-1": {"0 to 25": 3, "25 to 50": 16, "50 to 75": 9, "75 to 100": 17, "100 to 125": 21, "125 to 150": 15, "150 to 175": 9, "175 to 200": 4, "200 to 225": 1, "225 to 250": 1, "over 250": 5}, "percent_of_heat_by_branch": {"1": 17, "2": 27, "3": 21, "4": 12, "5": 12, "6": 3, "7 to 15": 7}, "modes_that_carry_the_most_heat": [{"branch": 3, "at": "q = (1/17, 0, 0)", "equivalent_wavevectors": 6, "frequency_cm-1": 39, "speed_km_per_s": 6.5, "lifetime_ps": 37, "percent_of_heat": 2.8}, {"branch": 1, "at": "q = (1/17, 0, 1/9)", "equivalent_wavevectors": 6, "frequency_cm-1": 29, "speed_km_per_s": 3.5, "lifetime_ps": 130, "percent_of_heat": 2.5}, {"branch": 2, "at": "q = (1/17, 0, 0)", "equivalent_wavevectors": 6, "frequency_cm-1": 24, "speed_km_per_s": 3.9, "lifetime_ps": 82, "percent_of_heat": 2.3}, {"branch": 2, "at": "q = (1/17, 0, 1/9)", "equivalent_wavevectors": 6, "frequency_cm-1": 33, "speed_km_per_s": 3.8, "lifetime_ps": 90, "percent_of_heat": 2.1}, {"branch": 3, "at": "q = (0, 0, 1/9)", "equivalent_wavevectors": 2, "frequency_cm-1": 36, "speed_km_per_s": 6.2, "lifetime_ps": 57, "percent_of_heat": 1.5}, {"branch": 2, "at": "q = (0, 1/17, 1/9)", "equivalent_wavevectors": 6, "frequency_cm-1": 33, "speed_km_per_s": 3.9, "lifetime_ps": 51, "percent_of_heat": 1.2}, {"branch": 3, "at": "q = (0, 1/17, 1/9)", "equivalent_wavevectors": 6, "frequency_cm-1": 48, "speed_km_per_s": 5.6, "lifetime_ps": 21, "percent_of_heat": 1.0}, {"branch": 3, "at": "q = (1/17, 1/17, 0)", "equivalent_wavevectors": 6, "frequency_cm-1": 66, "speed_km_per_s": 6.0, "lifetime_ps": 16, "percent_of_heat": 0.8}], "heat_capacity_weighted_anharmonic_linewidth_percent_of_frequency": 1.2, "cubic_forces_at_classical_thermal_displacements_percent_of_harmonic": 21, "four_phonon_percent_of_heat_carrying_phonons_scattering": 14, "tunnelling_percent_of_conductivity": 1}, "ground_state": {"method": "r²SCAN", "program": "dft", "energy_above_hull_meV_per_atom": 0, "magnetic_order": "none"}, "notes_on_the_results": {"notes": ["The conductivity would be 19% higher without four-phonon scattering, and 1% higher in the relaxation-time approximation.", "Our own correction for the longest sound waves, which phono3py's mesh samples poorly, gives 6% of the conductivity.", "By the fitted force constants, the lowest optical mode at Γ is 104 cm⁻¹, moving the atoms mostly perpendicular to c, with 92% of its kinetic energy on As; and the lowest mode of the waves that double the cell, at A, is 61 cm⁻¹, moving the atoms mostly perpendicular to c, with 70% of its kinetic energy on As and 23% on Mg. A mode can be low because its atoms are heavy, so these shares needn't show which atom is held most loosely.", "A separate calculation of its harmonic spectrum, by frozen waves, found no imaginary mode at its own wavevectors.", "The remaining notes are on the crystal's structure and ground state.", "At its size, the gap in r²SCAN is typically 20 to 40% too narrow, by our tests, and can be under half the real one."]}, "run_times": {"this_property": ["Drawing of randomly displaced supercells: 1 s on 4 vCPUs (Intel Xeon).", "r²SCAN single point, 112 runs: from 9 s (20 atoms, 20 k-points) to 24 s (30 atoms, 18 k-points) on 4 vCPUs (AMD EPYC), summing to 29 min.", "r²SCAN single point, 6 runs: from 8 s (25 atoms, 30 k-points) to 13 s (30 atoms, 36 k-points) on 16 vCPUs (AMD EPYC), summing to 58 s.", "r²SCAN DFPT permittivity and Born charges with their ground state (5 atoms, 240 k-points, 648-point k-mesh for the density and further k-points of its own for the field's response): 52 s on 4 vCPUs (Intel Xeon Platinum 8259CL).", "phono3py and FourPhonon, phonon Boltzmann transport with three-phonon scattering and randomly sampled four-phonon processes, after a fit of force constants to given forces (5 atoms, 2,601 three-phonon q-points): 2.9 min on 16 vCPUs (AMD EPYC).", "Together these used 3.0 vCPU-hours."]}}